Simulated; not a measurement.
{"formula": "La7Ru3", "space_group": "Pnma", "property": "orbital make-up of the electronic states", "method": {"name": "r²SCAN, with Löwdin's projections of the states", "program": "our DFT code", "known_error": "In our tests on 61 crystals, our DFT code and VASP agreed within 0.05 eV on a centre and 1 point on a share nine times in ten, but another choice of orbitals often changes a share by 10 to 60% of itself, and typically moves a centre by 0.1 eV, or by 0.3 for an early metal's d and 0.7 for a metal's p."}, "notes": ["Our DFT code projects the states on free atoms' orbitals, made orthogonal by Löwdin's method, and our own script averages over energy, so counts and shares are approximate.", "A shell's centre is the mean energy of the middle 80% of its filled states, over all its element's atoms, and its marks are the means around their 10% and 90% points. Its count includes its share of the bonds, so a formally empty shell has one too.", "Energies are from the Fermi level, and states are counted down to −12 eV, or −17 for La 5d. A shell may have gaps between its marks, so its centre is a mean and needn't be a level. Weight in a distant band can pull a mark far out, and the centre too.", "Densities of states are of both spins, and are converged to about 5%, except beside narrow peaks and in dips. Those at the Fermi level are averaged over about 0.1 eV, so beside a steep edge they take in its tail.", "The rest of the states lies in shells that aren't named, such as most elements' outer s, or in no orbital, as between the atoms. Most metals' empty p shells aren't projected on, so their neighbours' counts and shares take in part of that weight.", "The d shell of La is wide enough to take in part of the neighbours' states, so its weight in the filled states and at the Fermi level can be too high.", "The f shell of La is empty in the free atom, so its count is mixed in from other states, and its weight in the filled states and at the Fermi level depends much on the projection."], "caution": "The crystal's structure or ground state is in some doubt; see the notes after the results.", "structure": {"cell": {"a": 7.28, "b": 23.888, "c": 6.854}, "sites": [["La", "4c", 0.1624, 0.25, 0.1318], ["La", "8d", 0.0835, 0.6138, 0.6398], ["La", "8d", 0.1703, 0.5239, 0.1783], ["La", "8d", 0.2133, 0.6747, 0.1803], ["Ru", "4c", -0.0232, 0.25, 0.525], ["Ru", "8d", 0.1054, 0.0958, 0.9772]], "relaxed_in": "r²SCAN", "starting_structure": "a calculated one from the Materials Project"}, "values": {"filled_shells": {"La 5d": {"electrons_per_atom": 2.2, "centre_eV": -1.65, "lower_mark_eV": -2.7, "upper_mark_eV": -0.3}, "La 4f": {"electrons_per_atom": 0.2, "centre_eV": -1.62, "lower_mark_eV": -2.5, "upper_mark_eV": -0.3}, "Ru 4d": {"electrons_per_atom": 7.4, "centre_eV": -2.04, "lower_mark_eV": -2.7, "upper_mark_eV": -1.2}}, "states_at_the_fermi_level_per_eV_per_atom": 0.83, "mean_states_per_eV_per_atom_in_ranges_from_the_fermi_level": {"−1.5 to 0 eV": 0.87, "−0.3 to 0 eV": 0.78, "0 to 0.3 eV": 0.84, "0 to 1.5 eV": 1.18}, "shares_at_the_fermi_level_percent": {"La 5d": 67, "Ru 4d": 12, "La 4f": 6, "the rest": 15}, "states_at_the_fermi_level_per_eV_per_atom_of_its_element": {"La 5d": 0.79, "La 4f": 0.071, "Ru 4d": 0.32}}, "ground_state": {"method": "r²SCAN", "program": "our DFT code", "energy_above_hull_meV_per_atom": 3, "magnetic_order": "none"}, "notes_on_the_results": {"notes": ["Within 1.5 eV of the Fermi level the density of states, per eV and atom and averaged over about 0.1 eV, is highest (1.63) at the upper end of that range. Within 1.5 eV of the Fermi level it is lowest (0.61) at −1.05 eV.", "The remaining notes are on the crystal's structure and ground state.", "Learned potentials relaxed some other structures of this formula and put them higher, and DFT didn't calculate them, so one may still be lower."]}, "run_times": {"this_property": ["Our DFT code, r²SCAN single point with density of states (40 atoms, 75 k-points, 270-point k-mesh for the density of states): 9.4 min on 16 vCPUs (AMD EPYC)."]}}